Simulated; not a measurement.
{"material": "amorphous SiO₂/largely crystalline HfO₂ with an oxide layer of 50% Be and 50% In", "family": "dipole layers between amorphous silica and largely crystalline hafnia", "design": {"dopant": "Be", "codopant": "In", "share": 50}, "added_cations_1e14_per_cm2": {"Be": 3.63, "In": 3.63}, "method": "Learned potentials made this structure. NEP89 quenched the two films, and PET-MAD relaxed them, and then, with every mass set to 25 u, melted the middle of the stack at 5000 K, held it at 3200 K for 4.5 ps, cooled it to 1400 K in 9 ps and then to 100 K, and relaxed it. r²SCAN at 500 eV (PAW, Γ point, dipole correction) then relaxed it for up to 12 steps, towards 0.12 eV/Å. Atoms tagged 0 stayed where the potentials put them, and those tagged 2 moved as one body. The undoped stacks' and crystalline oxides' values were calculated beforehand in the DFT code, with the same PAW files. A threshold shift is the vacuum step of a blank, which is the same stack with a layer of HfO₂, less this stack's.", "check_against_measurements": "This method missed its check: for six elements, differences between mean shifts were 0.32 V off, where 0.25 was allowed and predicting no change gives 0.44. That supports a large change's direction, and not its size. The other quantities are unchecked. No measured shift was compared for Be. No measured shift was compared for In.", "limits": "There is no silicon channel, gate metal or fixed charge, and the layer was put at the interface by hand. The potentials have no explicit long-range electrostatics. PET-MAD's energies favour large dipoles more than r²SCAN's do, so it probably exaggerates differences between layers. The slab's free faces can set its gap. The melt's height is fixed by an assumed volume for each oxide, which the added thickness mostly repeats.", "note": "This is one small glass. Its step scatters from glass to glass by 0.6 to 1.2 V, depending on the layer, so only the mean of many is a prediction. A state's shares are as the DFT code divides it among the atoms, and another division would give other shares.", "zero_of_the_shifts": "The blank only adds HfO₂ to HfO₂, which should shift nothing, yet its vacuum step lies 0.26 ± 0.05 V from that of the stack with no layer, for an unknown cause. So the zero of these shifts is unsure by about that much, and those from the blank were mostly more negative than the measured ones. This layer's mean shift is negative from the blank and positive from the stack with no layer, so the calculation doesn't show which way it moves a threshold.", "threshold_shift_of_all_cells_V": {"mean": -0.078, "standard_error": 0.077, "cells": 125, "mean_from_the_stack_with_no_layer": 0.182}, "r2SCAN": {"vacuum_step_hafnia_less_silica_eV": -1.022, "slab_gap_eV": 3.545, "highest_filled_state_shares": {"O": 0.93, "Si": 0.0, "Hf": 0.03, "Be": 0.01, "In": 0.02}, "lowest_empty_state_shares": {"O": 0.53, "Si": 0.01, "Hf": 0.1, "Be": 0.02, "In": 0.33}, "threshold_shift_V": -0.208, "largest_force_left_eV_per_angstrom": 0.101, "dopants": {"Be": {"effective_coordination_number": 2.8, "oxygen_bond_angstrom": 1.542, "share_of_its_oxygens_on_Si": 0.33, "share_of_its_oxygens_on_Hf": 0.58}, "In": {"effective_coordination_number": 4.82, "oxygen_bond_angstrom": 2.151, "share_of_its_oxygens_on_Si": 0.19, "share_of_its_oxygens_on_Hf": 0.81}}, "Si_O_Si_bridges": 44, "oxygens_on_one_Si": 8, "O_O_bonds": 0}, "structure_from_the_learned_potentials": {"cell_angstrom": [10.5, 10.5, 28.0], "elements": "O Si O O Si Si O O O O O Si O Si O Si O O Si O O O O Si Si O Si O Si O Si O O O Si Si O O Si O O O Si O Si O Si Si Si O O O Si Si O O O Si O O O O O O O Si O O O O O O O O O Hf Hf O O O O O O O O Hf O O O O O O O Hf O O O O O O Hf Hf O O O O Hf O Hf Hf O O O Hf Hf O O O O Hf O O O Hf O Hf O O O Hf Hf Hf O Hf O Hf O Hf Hf Hf Hf O O Hf O Be O O O In O O In Be In O In O Be Be O O", "tags": "100000110010011000101101101111001010101110010001001100001110001000001010212211122222122112221212211112211111122111121221112122222222221111221111111111111111111111", "positions_angstrom": [[8.378, 9.371, 9.491], [5.124, 1.172, 6.088], [5.323, 3.706, 8.426], [8.865, 1.651, 5.791], [7.66, 2.62, 6.31], [10.136, 1.412, 6.761], [7.796, 0.687, 12.087], [3.648, 0.648, 10.166], [8.237, 4.099, 6.058], [4.528, 6.225, 8.432], [1.457, 6.314, 14.412], [8.641, 9.618, 7.918], [7.549, 8.554, 5.067], [3.485, 1.196, 11.691], [3.043, 2.755, 11.776], [0.167, 6.698, 8.452], [8.772, 8.165, 7.216], [3.753, 8.69, 8.893], [2.878, 10.013, 9.287], [9.89, 0.076, 7.64], [9.762, 4.389, 9.92], [4.994, 1.089, 12.317], [0.75, 8.021, 7.656], [10.372, 5.487, 10.974], [1.261, 9.689, 11.804], [2.434, 0.303, 7.952], [7.178, 8.71, 10.4], [7.949, 8.402, 11.815], [2.239, 3.706, 10.732], [3.331, 4.418, 9.819], [5.025, 7.752, 8.477], [9.002, 6.321, 5.248], [6.279, 1.883, 10.159], [10.246, 2.674, 7.79], [8.796, 2.119, 12.135], [6.013, 2.256, 8.623], [1.327, 4.853, 11.428], [3.163, 4.462, 7.029], [10.24, 2.905, 9.474], [1.593, 8.309, 12.622], [6.073, 9.842, 10.726], [3.552, 1.296, 5.708], [1.809, 5.321, 6.727], [2.34, 0.297, 12.406], [9.44, 5.14, 6.276], [1.423, 5.681, 8.28], [2.34, 0.419, 6.342], [1.158, 7.871, 14.105], [8.935, 7.883, 5.608], [7.305, 10.165, 7.194], [1.641, 9.522, 10.223], [9.774, 2.025, 13.443], [4.047, 4.688, 8.421], [1.264, 8.144, 6.107], [5.156, 1.198, 7.726], [0.493, 4.634, 6.006], [6.293, 7.676, 9.536], [6.263, 0.799, 11.357], [9.443, 2.01, 10.613], [9.471, 5.82, 7.754], [0.996, 1.225, 5.937], [10.416, 8.448, 5.203], [9.58, 5.732, 12.32], [2.024, 6.709, 5.86], [6.22, 2.295, 5.598], [6.49, 9.203, 6.146], [7.465, 2.416, 7.914], [5.609, 8.139, 7.001], [10.426, 6.859, 10.044], [2.268, 9.375, 5.82], [1.316, 2.727, 9.827], [5.518, 10.246, 5.411], [4.415, 5.063, 22.883], [6.356, 6.301, 16.813], [6.9, 10.312, 21.116], [8.374, 3.312, 22.503], [10.073, 6.812, 18.626], [5.745, 8.429, 19.243], [10.065, 8.147, 14.358], [1.65, 3.309, 21.117], [4.417, 8.561, 22.88], [6.897, 3.313, 21.12], [9.622, 3.321, 20.915], [4.418, 1.562, 22.88], [4.073, 8.512, 16.941], [5.785, 5.063, 21.41], [4.375, 10.314, 20.923], [4.694, 9.299, 14.412], [1.455, 0.881, 15.151], [1.65, 6.809, 21.119], [1.975, 1.557, 22.93], [9.67, 1.564, 22.869], [2.341, 3.477, 14.564], [0.536, 5.06, 21.402], [0.524, 8.52, 19.327], [7.229, 8.564, 22.931], [1.974, 5.057, 22.932], [0.652, 1.695, 19.2], [5.773, 3.04, 14.158], [5.573, 0.103, 16.846], [0.947, 10.334, 18.585], [0.539, 8.558, 21.4], [4.371, 6.814, 20.925], [5.424, 5.306, 19.284], [8.439, 8.058, 17.988], [2.828, 10.443, 17.982], [9.954, 1.384, 15.366], [5.45, 1.484, 19.213], [0.762, 4.618, 15.157], [0.54, 1.558, 21.399], [7.23, 1.561, 22.93], [7.574, 7.924, 15.089], [8.507, 0.007, 15.3], [9.148, 8.792, 16.102], [4.853, 3.32, 18.719], [1.975, 8.56, 22.931], [3.999, 6.109, 15.472], [6.899, 6.812, 21.121], [1.652, 10.31, 21.114], [2.54, 6.962, 16.666], [0.189, 2.984, 16.514], [8.092, 2.69, 15.922], [9.668, 5.065, 22.876], [1.11, 3.488, 18.25], [9.67, 8.561, 22.871], [8.376, 6.81, 22.504], [4.37, 3.318, 20.925], [9.622, 6.813, 20.915], [7.228, 5.062, 22.933], [3.12, 3.308, 22.509], [8.376, 10.311, 22.501], [5.787, 1.562, 21.409], [9.626, 10.313, 20.915], [3.122, 10.308, 22.506], [3.905, 1.591, 15.422], [7.696, 4.674, 16.217], [3.032, 3.164, 18.239], [6.923, 6.815, 18.553], [3.122, 6.808, 22.509], [5.788, 8.563, 21.408], [4.754, 10.083, 18.535], [8.409, 5.451, 18.174], [0.498, 5.101, 19.252], [3.454, 10.102, 15.644], [10.31, 10.331, 17.018], [6.898, 3.85, 13.478], [7.032, 5.213, 14.273], [3.067, 6.588, 18.489], [1.667, 5.039, 16.819], [6.235, 1.663, 15.686], [9.375, 5.304, 15.376], [2.04, 8.607, 15.268], [5.498, 7.696, 15.412], [8.774, 9.756, 12.051], [8.452, 6.721, 13.626], [10.228, 10.042, 12.045], [4.296, 4.082, 15.137], [5.678, 3.57, 16.894], [2.48, 1.99, 14.95], [4.128, 6.367, 19.451], [7.748, 3.294, 12.356], [0.37, 7.419, 16.947]]}, "structure_after_r2SCAN": {"cell_angstrom": [10.5, 10.5, 28.0], "elements": "O Si O O Si Si O O O O O Si O Si O Si O O Si O O O O Si Si O Si O Si O Si O O O Si Si O O Si O O O Si O Si O Si Si Si O O O Si Si O O O Si O O O O O O O Si O O O O O O O O O Hf Hf O O O O O O O O Hf O O O O O O O Hf O O O O O O Hf Hf O O O O Hf O Hf Hf O O O Hf Hf O O O O Hf O O O Hf O Hf O O O Hf Hf Hf O Hf O Hf O Hf Hf Hf Hf O O Hf O Be O O O In O O In Be In O In O Be Be O O", "tags": "100000110010011000101101101111001010101110010001001100001110001000001010212211122222122112221212211112211111122111121221112122222222221111221111111111111111111111", "positions_angstrom": [[8.379, 9.375, 9.483], [5.124, 1.172, 6.088], [5.323, 3.706, 8.426], [8.865, 1.651, 5.791], [7.66, 2.62, 6.31], [10.136, 1.412, 6.761], [7.71, 0.723, 12.029], [3.638, 0.605, 10.175], [8.237, 4.099, 6.058], [4.528, 6.225, 8.432], [1.059, 6.384, 14.165], [8.641, 9.618, 7.918], [7.549, 8.554, 5.067], [3.454, 1.141, 11.697], [3.066, 2.716, 11.747], [0.167, 6.698, 8.452], [8.772, 8.165, 7.216], [3.753, 8.69, 8.893], [2.864, 10.005, 9.269], [9.89, 0.076, 7.64], [9.779, 4.388, 9.898], [4.955, 0.971, 12.323], [0.75, 8.021, 7.656], [10.387, 5.465, 10.959], [1.126, 9.75, 11.67], [2.434, 0.303, 7.952], [7.167, 8.71, 10.349], [7.913, 8.409, 11.771], [2.224, 3.655, 10.723], [3.294, 4.374, 9.788], [5.025, 7.752, 8.477], [9.002, 6.321, 5.248], [6.191, 1.866, 10.152], [10.246, 2.674, 7.79], [8.609, 2.225, 11.946], [6.013, 2.256, 8.623], [1.336, 4.827, 11.414], [3.163, 4.462, 7.029], [10.208, 2.895, 9.444], [1.32, 8.299, 12.372], [6.041, 9.818, 10.645], [3.552, 1.296, 5.708], [1.809, 5.321, 6.727], [2.246, 0.275, 12.356], [9.44, 5.14, 6.276], [1.423, 5.681, 8.28], [2.34, 0.419, 6.342], [0.76, 7.926, 13.829], [8.935, 7.883, 5.608], [7.305, 10.165, 7.194], [1.551, 9.58, 10.113], [9.593, 2.299, 13.239], [4.047, 4.688, 8.421], [1.264, 8.144, 6.107], [5.156, 1.198, 7.726], [0.493, 4.634, 6.006], [6.303, 7.645, 9.513], [6.191, 0.758, 11.314], [9.27, 2.011, 10.448], [9.471, 5.82, 7.754], [0.996, 1.225, 5.937], [10.416, 8.448, 5.203], [9.588, 5.65, 12.326], [2.024, 6.709, 5.86], [6.22, 2.295, 5.598], [6.49, 9.203, 6.146], [7.465, 2.416, 7.914], [5.609, 8.139, 7.001], [10.418, 6.847, 10.046], [2.268, 9.375, 5.82], [1.256, 2.66, 9.887], [5.518, 10.246, 5.411], [3.972, 5.095, 22.404], [5.924, 6.294, 16.392], [6.457, 10.344, 20.637], [7.932, 3.344, 22.024], [9.636, 6.847, 18.17], [5.331, 8.464, 18.785], [9.672, 8.268, 13.983], [1.207, 3.341, 20.638], [3.975, 8.593, 22.401], [6.454, 3.345, 20.641], [9.179, 3.352, 20.436], [3.975, 1.594, 22.402], [3.713, 8.498, 16.515], [5.342, 5.095, 20.931], [3.932, 10.346, 20.444], [4.256, 9.204, 13.952], [1.035, 0.904, 14.876], [1.207, 6.841, 20.64], [1.532, 1.589, 22.452], [9.227, 1.596, 22.39], [1.881, 3.474, 14.178], [0.094, 5.091, 20.923], [0.099, 8.557, 18.862], [6.786, 8.595, 22.452], [1.532, 5.088, 22.453], [0.275, 1.729, 18.733], [5.472, 3.126, 13.782], [5.1, 0.154, 16.348], [0.555, 10.366, 18.141], [0.097, 8.59, 20.921], [3.928, 6.846, 20.446], [4.984, 5.324, 18.817], [7.992, 8.086, 17.573], [2.428, 10.443, 17.528], [9.558, 1.426, 15.11], [5.033, 1.496, 18.747], [0.266, 4.613, 14.648], [0.097, 1.59, 20.92], [6.788, 1.593, 22.451], [7.156, 7.974, 14.724], [8.024, 0.1, 14.889], [8.671, 8.85, 15.728], [4.445, 3.33, 18.25], [1.532, 8.592, 22.452], [3.594, 6.037, 15.051], [6.456, 6.844, 20.642], [1.21, 10.341, 20.635], [2.13, 6.925, 16.208], [-0.264, 3.058, 16.13], [7.724, 2.73, 15.554], [9.225, 5.096, 22.397], [0.728, 3.557, 17.794], [9.227, 8.592, 22.392], [7.933, 6.842, 22.025], [3.927, 3.349, 20.446], [9.18, 6.845, 20.436], [6.785, 5.094, 22.454], [2.678, 3.34, 22.03], [7.933, 10.342, 22.022], [5.344, 1.593, 20.93], [9.183, 10.344, 20.436], [2.679, 10.34, 22.028], [3.512, 1.608, 14.836], [7.257, 4.697, 15.839], [2.648, 3.171, 17.7], [6.482, 6.834, 18.125], [2.679, 6.84, 22.03], [5.345, 8.594, 20.93], [4.344, 10.098, 18.068], [7.949, 5.46, 17.757], [0.062, 5.138, 18.792], [3.114, 10.114, 15.206], [9.814, 10.386, 16.642], [6.56, 3.951, 13.086], [6.652, 5.325, 13.828], [2.612, 6.538, 18.044], [1.188, 5.05, 16.343], [5.95, 1.633, 15.196], [8.934, 5.384, 15.044], [1.628, 8.676, 14.978], [5.078, 7.614, 14.95], [8.708, 9.8, 12.092], [8.141, 6.734, 13.312], [10.128, 10.212, 11.928], [3.857, 3.988, 14.735], [5.3, 3.56, 16.457], [2.035, 1.984, 14.524], [3.693, 6.367, 18.988], [7.508, 3.363, 12.057], [-0.097, 7.461, 16.507]]}, "run_times": ["melt and quench of 2 cells with the learned potential PET-MAD, 64 runs (162 atoms): 2,107 to 5,176 s each on 4 vCPUs (AMD EPYC, Intel Xeon).", "r²SCAN relaxation, 128 runs (162 atoms): 114 to 849 s each on 16 vCPUs (AMD EPYC, Intel Xeon).", "HSE06 single point, 4 runs (162 atoms): 663 to 802 s each on 16 vCPUs (Intel Xeon)."]}